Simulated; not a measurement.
{"formula": "Sb2Te3", "space_group": "R-3m", "property": "the optical frequencies, with the atoms that move in each", "method": {"name": "lattice dynamics at Γ, starting from the crystal as relaxed in OFR2", "program": "VASP 6.6.1", "run_in": "OFR2", "as_run": ["VASP calculated the vibrations at Γ from displacements in OFR2, for the relaxed crystal."], "in_general": "The harmonic frequencies at the zone centre of the primitive cell are calculated in the ground state's own method and magnetic order, for a metal or an insulator. They leave out the longitudinal shift, anharmonicity and the rest of the zone, so they can't show that a crystal is stable. Against 15 or more crystals' measurements, r²SCAN's and HSE06's highest frequency was typically 2 or 3% off, more if soft. Our DFT code gives the force constants, or VASP the forces on displaced atoms, from which our own scripts take them. The scripts impose the crystal's symmetry and the acoustic sum rule, and find the modes."}, "notes": ["VASP calculated the vibrations at Γ from displacements in OFR2, for the relaxed crystal."], "values": {"lowest_optical_vibration_at_Γ_in_cm⁻¹": 47, "highest_vibration_at_Γ_without_the_longitudinal_shift_in_cm⁻¹": 172}, "structure": {"cell": {"a": 4.264, "c": 31.374}, "sites": [["Sb", "6c", 0, 0, 0.396], ["Te", "3a", 0, 0, 0], ["Te", "6c", 0, 0, 0.2168]], "relaxed_in": "OFR2", "starting_structure": "a measured one from the Crystallography Open Database"}, "notes_on_the_results": {"notes": ["Optical vibrations at Γ in cm⁻¹, each with the element that has the largest share of its kinetic energy: 47 (×2, 56% Sb), 65 (65% Te), 70 (×2, 61% Sb), 103 (×2, 100% Te), 113 (99% Te), 115 (×2, 56% Te), 158 (60% Sb), 172 (65% Sb). In a polar crystal these are the transverse frequencies.", "Each element's frequency in cm⁻¹, if one of its atoms moved in every primitive cell, all in step, with the other atoms held, as a root mean square over sites and directions: Sb 97 and Te 93. The root mean square of all the frequencies at Γ, with the three acoustic ones as zero, is 94 cm⁻¹."]}, "run_times": {"this_calculation": ["VASP, OFR2 forces in one displaced cell for Γ phonons, 12 runs (5 atoms): from 2.8 min (338 k-points) to 20 min (968 k-points) on 16 vCPUs, summing to 68 min."]}}